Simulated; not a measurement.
{"material": "amorphous Co₅₄B₂₆Fe₂₀", "nominal_atomic_percent": {"B": 26.0, "Co": 54.0, "Fe": 20.0}, "how_its_cells_were_made": "The learned potential PET-OMat-S 1.0 cooled 4 melts of about 100 atoms (starting temperature 2500 to 2700 K) at 69 to 74 K/ps, with its pressure corrected to DFT's, to 45% of their starting temperature, and then to 300 K in a few ps. VASP, in r²SCAN at one k-point, with collinear spin from a ferromagnetic start, then relaxed each glass's atoms and volume at 0 K. So fast a quench leaves more disorder than a real glass has, and the composition may really crystallise or unmix.", "cell": "Number 1 of 4. One cell's values scatter about the glass's.", "atoms_in_the_cell": {"B": 26, "Co": 54, "Fe": 20}, "structure": {"method": "A learned potential's quench, relaxed in r²SCAN by VASP.", "cubic_cell_side_angstrom": 9.875, "positions_angstrom": {"B": [[4.89, 3.64, 8.13], [4.42, 5.97, 0.25], [5.68, 6.77, 6.97], [6.41, 4.21, 2.31], [8.24, 1.64, 3.11], [9.29, 5.15, 6.1], [9.71, 8.0, 4.33], [1.5, 2.44, 8.3], [3.7, 4.63, 9.12], [8.7, 3.55, 0.49], [5.5, 9.09, 1.06], [5.09, 3.13, 4.96], [8.55, 3.74, 7.03], [3.37, 0.78, 5.61], [5.86, 9.42, 4.29], [6.92, 1.0, 7.28], [7.68, 6.3, 4.83], [1.49, 9.37, 7.22], [2.28, 7.85, 7.38], [2.41, 0.86, 8.49], [8.54, 8.98, 9.09], [1.01, 0.82, 2.37], [4.35, 5.33, 4.36], [3.06, 4.9, 3.2], [6.33, 0.73, 0.59], [7.16, 7.47, 6.18]], "Co": [[0.07, 9.57, 5.69], [3.84, 9.61, 2.43], [4.53, 3.59, 3.03], [9.21, 1.55, 1.33], [8.69, 7.06, 0.2], [4.34, 2.16, 6.7], [4.0, 8.89, 4.82], [9.48, 2.87, 8.72], [2.89, 4.05, 7.26], [4.66, 1.29, 4.19], [7.66, 8.36, 4.39], [9.35, 7.55, 2.41], [5.66, 8.05, 2.78], [1.73, 8.65, 2.45], [1.06, 3.99, 3.34], [5.66, 6.92, 4.87], [6.6, 2.85, 6.4], [6.62, 2.6, 3.66], [2.33, 5.29, 5.04], [1.7, 1.38, 6.55], [3.63, 7.64, 1.09], [9.09, 7.14, 6.12], [8.12, 9.24, 7.11], [4.89, 4.75, 6.24], [4.6, 7.83, 8.53], [3.5, 7.09, 3.55], [6.12, 7.19, 0.52], [2.83, 4.91, 1.21], [2.59, 2.2, 2.66], [2.12, 0.88, 0.73], [0.33, 0.53, 8.52], [1.22, 6.93, 0.48], [5.05, 5.77, 2.26], [9.55, 5.79, 4.13], [8.51, 3.56, 4.97], [7.27, 5.34, 6.63], [6.36, 9.32, 8.88], [8.91, 1.71, 6.73], [4.19, 0.15, 9.69], [2.04, 0.39, 4.15], [5.53, 5.52, 8.52], [0.67, 3.62, 6.54], [9.8, 5.21, 1.31], [6.39, 4.73, 4.31], [6.59, 0.45, 2.66], [7.98, 1.09, 9.15], [7.3, 5.1, 0.63], [7.67, 9.01, 1.11], [9.32, 9.82, 3.26], [1.42, 4.47, 9.05], [7.44, 6.29, 2.74], [6.99, 2.54, 1.15], [3.52, 9.56, 7.24], [2.23, 8.79, 9.24]], "Fe": [[8.55, 3.79, 2.64], [3.3, 2.62, 9.4], [5.61, 1.79, 8.75], [1.51, 6.33, 2.79], [1.71, 7.81, 5.24], [0.16, 9.21, 0.77], [0.27, 1.96, 4.41], [5.17, 3.91, 0.52], [5.78, 9.07, 6.43], [7.15, 3.64, 8.65], [1.02, 3.06, 1.02], [2.83, 2.94, 4.96], [3.72, 6.88, 6.28], [4.68, 1.73, 1.55], [9.13, 5.33, 8.46], [7.47, 0.86, 5.06], [2.81, 6.4, 8.75], [1.23, 5.98, 6.95], [0.23, 7.86, 8.19], [7.31, 7.22, 8.27]]}}, "density": {"method": "The volume that VASP's r²SCAN gave after the learned potential's quench.", "known_error": "Against 31 measured amorphous metals it was 3% high on average, and its root-mean-square error in a change was 9%.", "g_per_cm3": 7.9}}